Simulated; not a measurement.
{"formula": "Hf2Ni2InSb", "space_group": "I-42d", "property": "piezoelectric response", "method": {"name": "r²SCAN, from the Berry phases and stresses of strained cells, the Born charges and the vibrations at Γ, at 0 K", "program": "dft", "known_error": "In our tests of r²SCAN on three crystals like wurtzite, d₃₃ was 2 to 20% from the measured one, and a soft crystal's coefficients, or those whose electrons' and atoms' parts largely cancel, can be much further off."}, "notes": ["The coefficients are the independent ones of one domain, in Voigt's notation, with x along a and y in the plane of a and b. e is for a held strain, and d for a free crystal. Both change sign in the inverted crystal.", "The values leave out spin–orbit coupling.", "The remaining notes are on the crystal's structure and ground state.", "In an intermetallic compound, boride, carbide or silicide of a transition metal, the gap in r²SCAN can be too wide as well as too narrow."], "caution": "Some of these results are doubtful; see the notes after them.", "structure": {"cell": {"a": 6.07, "c": 12.166}, "sites": [["Hf", "8c", 0, 0, 0.2454], ["Ni", "8d", 0.2603, 0.25, 0.125], ["In", "4a", 0, 0, 0], ["Sb", "4b", 0, 0, 0.5]], "relaxed_in": "r²SCAN", "starting_structure": "a calculated one from the Open Quantum Materials Database"}, "values": {"largest_longitudinal_e_C_per_m2": 0.08, "largest_longitudinal_d_pC_per_N": 0.5, "largest_shear_d_pC_per_N": 0.9, "size_of_hydrostatic_d_pC_per_N": 0.0, "largest_longitudinal_g_mV_m_per_N": 2.3, "largest_thickness_coupling_k2_percent": 0.0, "largest_shear_thickness_coupling_k2_percent": 0.0, "largest_clamped_film_e31f_C_per_m2": 0.08, "largest_harvesting_figure_GPa": 0.03, "e_C_per_m2": {"e14": 0.07, "e36": 0.06}, "d_pC_per_N": {"d14": 0.9, "d36": 0.7}, "elastic_constants_GPa": {"C11": 259, "C12": 74.6, "C13": 75.4, "C33": 255, "C44": 77.3, "C66": 77.5}}, "ground_state": {"method": "r²SCAN", "program": "dft", "energy_above_hull_meV_per_atom": 0, "magnetic_order": "none"}, "notes_on_the_results": {"notes": ["The longitudinal e is largest in size along (x, y, z) = (0.58, 0.58, 0.58), at +0.08 C/m². Of that, +0.06 comes from the electrons with the atoms held, and +0.02 from the atoms' shifts.", "A plate's most nearly longitudinal thickness vibration has a coupling k² of under 0.1%, however the plate is cut. A shear thickness vibration's k² is under 0.1% in any cut.", "In a film that its substrate holds in the plane, the transverse coefficient e₃₁,f, which is the charge on its faces for a stretch in the plane, is up to 0.08 C/m² in size, with the film's normal along (x, y, z) = (0.39, 0.83, 0.40). With that normal, e₃₁,f is −0.08 C/m² for a stretch along (x, y, z) = (−0.69, −0.03, 0.72), against −0.01 for one across that. Of the −0.08, −0.06 comes from the electrons with the atoms held, and −0.02 from the atoms' shifts. The harvesting figure e₃₁,f²/ε is under 0.1 GPa.", "In size, the largest longitudinal d is 0.5 pC/N, along (x, y, z) = (0.58, 0.58, 0.58). The largest voltage coefficient g of a plate with electrodes on its faces, which is d over the free crystal's permittivity, both along its normal, is 2.3 mV m/N, along (x, y, z) = (0.58, 0.58, 0.58). The largest shear coefficient of any cut is 0.9 pC/N in size, with the field along a, and the shear in the plane normal to the field. The crystal isn't polar, so an equal pressure on all sides gives no polarisation.", "No total e here reaches 0.1 C/m², and two programs' values can differ by 0.02 C/m², so e and the figures that follow from it are rough."]}, "run_times": {"this_property": ["r²SCAN DFPT Γ-point phonons, permittivity and Born charges with their ground state (12 atoms, 200 k-points, further k-points of its own for the field's response): 3.3 min on 16 vCPUs (Intel Xeon).", "r²SCAN single point with Berry-phase polarisation (12 atoms, 8×8×8 k-mesh): 2.8 min on 4 vCPUs (Intel Xeon).", "r²SCAN single point with Berry-phase polarisation, 4 runs (12 atoms, 8×8×8 k-mesh): 46 to 95 s each on 16 vCPUs (Intel Xeon), summing to 5.2 min.", "Together these used 2.5 vCPU-hours."]}}